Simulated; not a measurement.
{"formula": "RbNa2NbO4", "space_group": "I-42m", "property": "effective masses", "method": {"name": "r²SCAN without spin–orbit coupling or phonons, as the bare bands' conductivity masses, averaged over each edge's carriers at 300 K", "program": "The DFT code and BoltzTraP2 26.3.1", "known_error": "We have no test on bands as narrow as its holes', whose masses depend strongly on the functional, and whose real carriers often hop as small polarons, while in our tests the electrons' masses of 12 semiconductors were 8% off HSE06's."}, "notes": ["A carrier's mass is the harmonic mean over directions.", "The distance to the next band is the least at one k-point, among the states within 0.1 eV of the edge.", "Coordinates of k are in the reciprocal axes of the conventional cell.", "The remaining notes are on the crystal's structure and ground state.", "In a wide-gap oxide of Ti, V, Nb, Ta, Mo or W, the gap in r²SCAN is typically 0 to 15% below the measured edge of absorption, by our tests."], "structure": {"cell": {"a": 5.923, "c": 7.642}, "sites": [["Rb", "2a", 0, 0, 0], ["Na", "4d", 0, 0.5, 0.25], ["Nb", "2b", 0, 0, 0.5], ["O", "8i", 0.1814, 0.1814, 0.3603]], "relaxed_in": "r²SCAN", "starting_structure": "a calculated one from the Alexandria database"}, "values": {"electron_mass_mₑ": 0.67, "electron_masses_by_direction_mₑ": {"in the ab plane": 0.64, "along c": 0.73}, "electron_density_of_states_mass_mₑ": 0.67, "effective_density_of_conduction_states_at_300_K_per_cm3": 1.4e+19, "conduction_bottom_at": "Γ", "distance_to_the_next_conduction_band_eV": 1.43, "hole_mass_mₑ": 8.0, "hole_masses_by_direction_mₑ": {"in the ab plane": 6.7, "along c": 13}, "hole_density_of_states_mass_mₑ": 20, "effective_density_of_valence_states_at_300_K_per_cm3": 2.2e+21, "valence_top_at": "zone-boundary point k = (0.5, 0.5, 0)", "distance_to_the_next_valence_band_eV": 0.0}, "ground_state": {"method": "r²SCAN", "program": "dft", "energy_above_hull_meV_per_atom": 20, "magnetic_order": "none"}, "run_times": {"this_property": ["r²SCAN single point with band energies (8 atoms, 75 k-points, bands at 46 k-points): 17 s on 4 vCPUs (Intel Xeon).", "r²SCAN single point with band energies, 4 runs (8 atoms, 75 k-points): from 11 s (bands at 320 k-points) to 18 s (bands at 243 k-points) on 16 vCPUs (Intel Xeon), summing to 55 s.", "BoltzTraP2, band interpolation and Boltzmann transport (8 atoms, 7 bands, 510 irreducible k-points): 7 s on 4 vCPUs (AMD EPYC).", "Together these used 16 vCPU-minutes."]}}